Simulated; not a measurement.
{"formula": "K8Co3O8", "space_group": "C2/m", "property": "effective masses", "method": {"name": "r²SCAN+U without spin–orbit coupling or phonons, as the bare bands' conductivity masses, averaged over each edge's carriers at 300 K", "program": "The DFT code and BoltzTraP2 26.3.1"}, "notes": ["A carrier's mass is the harmonic mean over directions.", "The distance to the next band is the least at one k-point, among the states within 0.1 eV of the edge.", "A density-of-states mass is that of one band with both spins which would hold as many carriers.", "The moments are held in their order, which a real crystal may have lost at 300 K. Another order, even of nearly the same energy, can halve or double a heavy mass.", "Values are capped at 50 mₑ. A heavier mass is only rough, and the interpolation's noise can make it far too light.", "These masses can depend strongly on the U, and with the same U two codes differed by a quarter in one of our tests. Real carriers in such a crystal may hop as small polarons, which are left out.", "The remaining notes are on the crystal's structure and ground state.", "In our tests on oxides, the gap in r²SCAN with a U missed measured ones by 0.5 eV on average, and was about as often too wide as too narrow.", "r²SCAN+U can choose the wrong magnetic order, or give one to a crystal that really has none."], "caution": "Some of these results are doubtful; see the notes after them.", "values": {"electron_mass_mₑ": 47, "electron_masses_by_direction_mₑ": {"along b": 16, "at 14° from [101]": "over 50", "at 20° from c": "over 50"}, "electron_density_of_states_mass_mₑ": 11, "effective_density_of_conduction_states_at_300_K_per_cm3": 9.1e+20, "conduction_bottom_at": "Γ", "distance_to_the_next_conduction_band_of_its_spin_eV": 0.24, "distance_to_the_conduction_bottom_of_the_other_spin_eV": 0.55, "hole_mass_mₑ": 27, "hole_masses_by_direction_mₑ": {"along c": 10, "normal to the bc plane": "over 50", "along b": "over 50"}, "hole_density_of_states_mass_mₑ": 16, "effective_density_of_valence_states_at_300_K_per_cm3": 1.5e+21, "valence_top_at": "Γ", "distance_to_the_next_valence_band_of_its_spin_eV": 0.0, "distance_to_the_valence_top_of_the_other_spin_eV": 0.65}, "structure": {"cell": {"a": 19.334, "b": 5.403, "c": 7.825, "beta": 107.47}, "sites": [["K", "4i", 0.1034, 0, 0.4486], ["K", "4i", 0.1708, 0, 0.9656], ["K", "4i", 0.305, 0, 0.708], ["K", "4i", 0.4712, 0, 0.2617], ["Co", "2a", 0, 0, 0], ["Co", "4i", 0.3117, 0, 0.302], ["O", "4i", 0.0229, 0, 0.8047], ["O", "4i", 0.224, 0, 0.3278], ["O", "4i", 0.3221, 0, 0.0856], ["O", "4i", 0.3905, 0, 0.4913]], "relaxed_in": "r²SCAN+U (U = 2.3 eV on Co)", "starting_structure": "a calculated one from the Alexandria database"}, "ground_state": {"method": "r²SCAN+U", "program": "dft", "energy_above_hull_meV_per_atom": 21, "magnetic_order": "ferromagnetic", "kind_of_order_is_decided_in_this_method": false}, "notes_on_the_results": {"notes": ["Electrons, whose edge lies at Γ: 16.3 mₑ along b, 540 at 14° from [101] and 1700 at 20° from c, with a harmonic mean of 46.9. Their density-of-states mass, that of one band with both spins which would hold as many carriers as all their valleys do, is 11.0 mₑ. At the edge's own wavevector, the next band of its spin lies 0.35 eV higher. Among the states within 0.1 eV of the edge, that vertical distance falls to about 0.24 eV. The other spin's edge lies about 0.55 eV higher.", "Holes, whose edge lies at Γ: 10.2 mₑ along c, 110 normal to the bc plane and 210 along b, with a harmonic mean of 26.8. Their density-of-states mass, that of one band with both spins which would hold as many carriers as all their valleys do, is 15.5 mₑ. At the edge's own wavevector, the next band of its spin lies 0.03 eV lower. Among the states within 0.1 eV of the edge, that vertical distance falls to zero. The other spin's edge lies about 0.65 eV lower.", "The remaining notes are on the crystal's structure and ground state.", "The lowest calculated mixture of competing phases rests on the fitted energy of Co, with which that metal's compounds are usually off by 0.1 eV for each of its atoms, and seldom by over 0.3. Alloys and other metal-rich compounds of Co are left out in r²SCAN+U, and one of them might lower the mixture.", "The magnetic order is undecided, since the lowest states are too close to rank with confidence."], "on_the_method": {"known_error": "We have no test on magnets or on bands as narrow as its electrons' and holes', whose masses depend strongly on the functional and the U, and whose real carriers often hop as small polarons."}}, "run_times": {"this_property": ["r²SCAN+U single point with band energies, 5 runs (19 atoms, 160 k-points, spin-polarised): from 13 s (bands at 1 k-point) to 2.1 min (bands at 320 k-points) on 16 vCPUs, summing to 5.0 min.", "BoltzTraP2, band interpolation and Boltzmann transport (19 atoms, 11 bands, 113 irreducible k-points): 5 s on 4 vCPUs (Intel Xeon).", "Together these used 81 vCPU-minutes."]}}